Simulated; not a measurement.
{"formula": "C13H18F3NO4", "space_group": "P2_1", "property": "relaxed structure and formation energy", "method": {"name": "r²SCAN+rVV10", "program": "dft", "known_error": "On molecular and organic crystals with hydrogen in our tests, none with a Hubbard U, it put 14 formation energies 0.1 eV per atom below their measured enthalpies, and made volumes 5% too small, on average. Its competing phases and elements may have used any of our builds. Put on one zero, their energies agreed within 0.13 meV per atom in nine of ten, but about one magnetic run in fifty ended in another state."}, "notes": ["The hull is built from a list of measured and predicted phases of these elements, in the same method. Most of those were relaxed by a learned potential and then loosely by DFT, which in a few left the potential's cell as it was.", "The formation energy leaves out zero-point energy, which matters with so much hydrogen.", "The cohesive energy is relative to free atoms, and not to free molecules.", "An organic compound can lie far above the hull and still keep, since its bonds change only over high barriers.", "The groups are judged by their atoms' distances, and leave out bonds to metals.", "A label such as C1 counts that element's sites, in the structure's order.", "The formation energy is relative to graphite, H₂ molecules, O₂ molecules, N₂ molecules and F₂ molecules.", "Our list of phases has no other structure of this formula, so none was compared.", "In a crystal of molecules, the gap in r²SCAN+rVV10 was typically 35 to 45% narrower than by G₀W₀ in our tests."], "values": {"formation_energy_eV_per_atom": -0.426, "energy_above_hull_meV_per_atom": 271, "cohesive_energy_eV_per_atom": 4.56, "band_gap_eV": 4.31, "gap_is_direct": false, "least_direct_gap_eV": 4.32, "density_g_per_cm3": 1.55, "volume_Å3_per_atom": 8.51, "magnetic_order": "none", "covalent_groups_of_non_metals_per_formula_unit": {"C13H18F3NO4": 1}, "dimensions_of_bonding": 0, "is_polar": true, "nearest_neighbours_Å": {"H–O": 0.98, "C–H": 1.09, "C–O": 1.22, "C–F": 1.33, "C–N": 1.35}, "neighbours": {"C1 and C4": "1 H at 1.09 to 1.10 Å, 1 O at 1.42 to 1.43 Å and 2 C at 1.49 to 1.55 Å", "C2": "1 H at 1.09 Å, 1 N at 1.49 Å and 2 C at 1.53 and 1.54 Å", "C3": "2 H at 1.09 Å (109° apart), 1 O at 1.42 Å and 1 C at 1.53 Å (O–C–C 111°)", "C5": "1 O at 1.22 Å, 1 N at 1.35 Å (O–C–N 126°) and 1 C at 1.56 Å", "C6": "2 O at 1.41 and 1.44 Å and 2 C at 1.51 and 1.52 Å", "C7 and C11": "1 H at 1.09 Å and 2 C at 1.33 to 1.49 Å (C–C–C 120°)", "C8": "2 H at 1.09 Å (107° apart), 1 N at 1.47 Å and 1 C at 1.56 Å (N–C–C 114°)", "C9 and C12": "3 H at 1.09 Å and 1 C at 1.51 to 1.52 Å", "C10": "3 F (1 at 1.33, 1 at 1.34 and 1 at 1.35 Å) and 1 C at 1.56 Å", "C13": "2 H at 1.09 Å (108° apart) and 2 C at 1.49 and 1.56 Å (C–C–C 106°)", "H1, H2, H3, H4, H5, H7, H8, H9, H10, H11, H12, H13, H14, H15, H16, H17 and H18": "1 C at 1.09 to 1.10 Å", "H6": "1 O at 0.98 Å, facing 1 O at 1.77 Å (O–H···O 167°)", "O1": "1 C at 1.22 Å", "O2": "1 H at 0.98 Å and 1 C at 1.42 Å", "O3 and O4": "2 C at 1.41 to 1.44 Å (114 to 116° apart)", "N": "3 C (1 at 1.35, 1 at 1.47 and 1 at 1.49 Å)", "F1, F2 and F3": "1 C at 1.33 to 1.35 Å"}, "lowest_mixture_of_other_formulas": [{"formula": "C", "share_of_atoms": 0.308}, {"formula": "H2O", "space_group": "R-3", "share_of_atoms": 0.231, "formation_energy_eV_per_atom": -1.067, "structure_is_from": "the Materials Project"}, {"formula": "NH4HF2", "space_group": "Pmna", "share_of_atoms": 0.205, "formation_energy_eV_per_atom": -1.183, "structure_is_from": "the Materials Project"}, {"formula": "CH4", "space_group": "I-43m", "share_of_atoms": 0.128, "formation_energy_eV_per_atom": -0.258, "structure_is_from": "the Materials Project"}, {"formula": "(H3O)F", "space_group": "Pnma", "share_of_atoms": 0.128, "formation_energy_eV_per_atom": -1.363, "structure_is_from": "the Materials Project"}], "energy_above_that_mixture_meV_per_atom": 271}, "structure": {"cell": {"a": 9.437, "b": 5.409, "c": 13.263, "beta": 101.45}, "sites": [["C", "2a", 0.0093, 0, 0.1813], ["C", "2a", 0.0446, 0.2237, 0.254], ["C", "2a", 0.088, 0.7965, 0.7021], ["C", "2a", 0.122, 0.9371, 0.1143], ["C", "2a", 0.1676, 0.0079, 0.4081], ["C", "2a", 0.2447, 0.6194, 0.8463], ["C", "2a", 0.2678, 0.9912, 0.1767], ["C", "2a", 0.286, 0.3785, 0.3488], ["C", "2a", 0.2926, 0.4004, 0.7897], ["C", "2a", 0.2995, -0.0171, 0.4989], ["C", "2a", 0.3192, 0.2218, 0.1832], ["C", "2a", 0.3606, 0.7019, 0.9356], ["C", "2a", 0.4014, 0.3154, 0.2832], ["H", "2a", 0.0059, 0.3334, 0.7754], ["H", "2a", 0.0712, 0.3775, 0.2078], ["H", "2a", 0.0682, 0.9742, 0.6628], ["H", "2a", 0.1005, 0.0594, 0.047], ["H", "2a", 0.1083, 0.6586, 0.6467], ["H", "2a", 0.115, 0.662, 0.0155], ["H", "2a", 0.2105, 0.3412, 0.7245], ["H", "2a", 0.2319, 0.5512, 0.3218], ["H", "2a", 0.2684, 0.3584, 0.1273], ["H", "2a", 0.317, 0.2436, 0.8417], ["H", "2a", 0.3135, 0.855, 0.2346], ["H", "2a", 0.3246, 0.8652, 0.9718], ["H", "2a", 0.3369, 0.4058, 0.429], ["H", "2a", 0.3896, 0.4515, 0.7615], ["H", "2a", 0.3849, 0.5542, 0.9923], ["H", "2a", 0.4588, 0.7461, 0.9078], ["H", "2a", 0.4651, 0.4817, 0.2772], ["H", "2a", 0.4741, 0.1748, 0.3233], ["O", "2a", 0.0718, 0.8536, 0.4037], ["O", "2a", 0.098, 0.6862, 0.0851], ["O", "2a", 0.1218, 0.5564, 0.8902], ["O", "2a", 0.2104, 0.8293, 0.7825], ["N", "2a", 0.1698, 0.1934, 0.3408], ["F", "2a", 0.2895, 0.773, 0.5491], ["F", "2a", 0.3072, 0.1695, 0.5667], ["F", "2a", 0.4267, 0.975, 0.4666]], "relaxed_in": "r²SCAN+rVV10", "before_relaxation": {"source": "a measured one from the Crystallography Open Database", "space_group": "P2_1", "cell": {"a": 9.548, "b": 5.573, "c": 13.512, "beta": 102.08}, "sites": [["C", "2a", 0.0095, 0, 0.1787], ["C", "2a", 0.0433, 0.2212, 0.2481], ["C", "2a", 0.0883, 0.7939, 0.7095], ["C", "2a", 0.1212, 0.9382, 0.1139], ["C", "2a", 0.1668, 0.0196, 0.4025], ["C", "2a", 0.2431, 0.6086, 0.8497], ["C", "2a", 0.2658, 0.9931, 0.176], ["C", "2a", 0.2833, 0.38, 0.342], ["C", "2a", 0.2863, 0.3965, 0.7914], ["C", "2a", 0.2936, 0.0056, 0.4955], ["C", "2a", 0.3164, 0.217, 0.1814], ["C", "2a", 0.3609, 0.6799, 0.9382], ["C", "2a", 0.3981, 0.3125, 0.2803], ["H", "2a", 0.0048, 0.3571, 0.7798], ["H", "2a", 0.0647, 0.3573, 0.2054], ["H", "2a", 0.0693, 0.9485, 0.6731], ["H", "2a", 0.1033, 0.0389, 0.0512], ["H", "2a", 0.1063, 0.671, 0.6607], ["H", "2a", 0.109, 0.6715, 0.0271], ["H", "2a", 0.2094, 0.3616, 0.7328], ["H", "2a", 0.2395, 0.5354, 0.317], ["H", "2a", 0.3007, 0.3154, 0.1227], ["H", "2a", 0.303, 0.2556, 0.8357], ["H", "2a", 0.3222, 0.8682, 0.2121], ["H", "2a", 0.3299, 0.8189, 0.9725], ["H", "2a", 0.3311, 0.4014, 0.4139], ["H", "2a", 0.3742, 0.4359, 0.7683], ["H", "2a", 0.3818, 0.5455, 0.9857], ["H", "2a", 0.4473, 0.7215, 0.9135], ["H", "2a", 0.4546, 0.4555, 0.2694], ["H", "2a", 0.4642, 0.1891, 0.3163], ["O", "2a", 0.0748, 0.8655, 0.3969], ["O", "2a", 0.0999, 0.6913, 0.0871], ["O", "2a", 0.1215, 0.5505, 0.8929], ["O", "2a", 0.2117, 0.8168, 0.7895], ["N", "2a", 0.1683, 0.1978, 0.3356], ["F", "2a", 0.2834, 0.8053, 0.5473], ["F", "2a", 0.2955, 0.1901, 0.5584], ["F", "2a", 0.4219, 0.9978, 0.4694]]}}, "measured": ["Measured at 200 K: a = 9.548 Å, b = 5.573 Å, c = 13.512 Å and β = 102.08° (Royzen et al., Chemical science, 2011; COD 1515577). The relaxed volume is 5.6% smaller. In the measured cell, the relaxed fractional coordinates put every atom but H within 0.18 Å of its measured place, and every H within 0.42 Å. A measured place of H is often rough, above all where it was found with X-rays, which hardly see H and put it too near the atom that it is bonded to."], "notes_on_the_results": {"notes": ["DFT reaches this structure both by itself and after a learned potential has taken the relaxation's first steps. No distortion of lower symmetry was looked for, except any that an order of spins or orbitals brings, so the crystal may be unstable against one.", "Its volume ends 6% smaller than in the measured structure from which it began. The calculation leaves out thermal and zero-point expansion.", "The strongest bonds, judged by their lengths, form separate C₁₃H₁₈O₄NF₃ groups, and the shortest contact between those is H–O at 1.77 Å. Between atoms other than H it is O–O at 2.73 Å.", "No moments survive from a start with parallel spins.", "The band gap is indirect, from a point near k = (0.51, 0.37, −0.08) to a point near k = (0, 0.43, 0.17). The least direct gap lies at a point near k = (0.36, 0.42, −0.29). Here k is in the reciprocal axes of the conventional cell."]}, "run_times": {"relaxation_and_ground_state": ["The learned potential PET-MAD, first guess at the structure, which DFT may not use (78 atoms): 79 s on 4 vCPUs (AMD EPYC).", "r²SCAN+rVV10 single point, 2 runs (78 atoms, 18 k-points, spin-polarised): 15 to 45 s each on 16 vCPUs.", "r²SCAN+rVV10 relaxation, 3 runs (78 atoms): from 46 s (18 k-points, 14 steps) to 56 s (60 k-points, 2 steps) on 16 vCPUs, summing to 2.5 min.", "r²SCAN+rVV10 single point with band energies, 3 runs (78 atoms, 18 k-points): from 43 s (bands at 23 k-points) to 1.8 min (bands at 46 k-points) on 16 vCPUs (Intel Xeon), summing to 3.3 min.", "Together these used 1.9 vCPU-hours."]}}